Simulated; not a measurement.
{"series": "the reactions of one O vacancy (at O163, a vacancy of O) in a stack of HfO₂ on GaN(0001), by the reagent", "what_changes": "the reagent", "about": "These values are gathered from the members' own records, and the series may have further members that aren't given here. A pair of members is compared in the methods that have both. The methods disagree on it if two put it in opposite orders, each by more than any stated margin, and it's otherwise too close to tell if one is within that margin. Signs are counted likewise. A percentage is null where the mean size is within the margin. Agreement between methods doesn't show that they're right.", "quantities": [{"quantity": "the barrier from the start, in eV", "methods_and_checks": [{"for": ["H that leaves", "a proton that strips its H"], "about": "Plane-wave PAW DFT, with waves that fade out about a cutoff of 510 eV and end at 561, the one k-point (¼, ¼, ¼) and 0.01 eV of Gaussian smearing. A learned potential proposed each route, and r²SCAN and HSE06 each relaxed its ends and its elastic band, unless a member's note says otherwise. The other hybrids are single points on HSE06's path, and the other functionals on r²SCAN's. Each member has its own lowest route, so the partner atoms can differ, as well as what the series changes. A route has a start and an end. Each is this route's own local minimum, with the reactants or the products side by side, and their lowest form can lie well under it. Against 10 measured activation energies of H₂'s reaction with dangling bonds and of the H's loss, with zero-point terms, HSE06 was 0.35 eV off on average (16% of their size). That missed our marks, but beat predicting no change between like cases. The others' mean misses were: HISS 0.36 eV (17%), r²SCAN 0.39 eV (18%). At the Si and Ge of a channel, its barriers counted from H₂ in the gas were on average 0.33 eV too low (21%), and its energies to free an H atom 0.48 eV too high (18%). Some of the measured barriers count from H₂ dissolved in the oxide, which could move that first error by 0.1 eV (6%) either way. Those are all in Si, SiGe, SiC or SiO₂, and no other material's, passivant's or step's energy was checked."}, {"for": ["H₂"], "about": "Plane-wave PAW DFT, with waves that fade out about a cutoff of 510 eV and end at 561, the one k-point (¼, ¼, ¼) and 0.01 eV of Gaussian smearing. A learned potential proposed each route, and r²SCAN and HSE06 each relaxed its ends and its elastic band, unless a member's note says otherwise. The other hybrids are single points on HSE06's path, and the other functionals on r²SCAN's. Each member has its own lowest route, so the partner atoms can differ, as well as what the series changes. A route has a start and an end. Each is this route's own local minimum, with the reactants or the products side by side, and their lowest form can lie well under it. A site alone was relaxed once from the clean stack's structure, with no search for lower forms. Against 10 measured activation energies of H₂'s reaction with dangling bonds and of the H's loss, with zero-point terms, HSE06 was 0.35 eV off on average (16% of their size). That missed our marks, but beat predicting no change between like cases. The others' mean misses were: HISS 0.36 eV (17%), r²SCAN 0.39 eV (18%). At the Si and Ge of a channel, its barriers counted from H₂ in the gas were on average 0.33 eV too low (21%), and its energies to free an H atom 0.48 eV too high (18%). Some of the measured barriers count from H₂ dissolved in the oxide, which could move that first error by 0.1 eV (6%) either way. Those are all in Si, SiGe, SiC or SiO₂, and no other material's, passivant's or step's energy was checked."}], "members": [{"member": "H that leaves", "note": "The step is H in the O vacancy → the vacancy + H on a nearby anion, in a cell of charge +1. In r²SCAN another route's end, with the products placed otherwise, lies 0.82 eV under this one's, so the barrier from there is that much higher.", "HSE06": 1.98, "HISS": 2.25, "r²SCAN": 1.97}, {"member": "H₂", "note": "The step is the O vacancy + H₂ → 2 H on its cations. In r²SCAN the path passes a well of at least 0.21 eV, so it is more than one step, and only one of its tops was climbed.", "HSE06": 0.38, "HISS": 0.42, "r²SCAN": 0.34, "r²SCAN+rVV10": 0.33, "RPBE": 0.4}, {"member": "a proton that strips its H", "note": "The step is H in the O vacancy + H on a nearby anion → the vacancy + H₂, in a cell of charge +2. In HSE06 and r²SCAN an atom over 5 Å away moves by over 0.4 Å between the ends, so the energies may include a change in the stack itself. In r²SCAN another route's start, with the reactants placed otherwise, lies 0.86 eV under this one's, so the barrier from there is that much higher. The two paths differ in whether O248–Hf261 and Hf201–O229 change, so some of the functionals' spread may come from that.", "HSE06": 1.37, "HISS": 1.48, "r²SCAN": 1.24}], "agreement": {"margin": 0.05, "all methods": {"on_each_member's_sign": {"agree": 3, "disagree": 0}, "on_each_pair's_order": {"agree": 3, "disagree": 0}}, "HISS against HSE06": {"on_each_member's_sign": {"agree": 3, "disagree": 0}, "on_each_pair's_order": {"agree": 3, "disagree": 0}, "mean_difference": 0.14, "mean_absolute_difference_as_percent_of_the_mean_size": 11.3, "mean_absolute_difference_in_changes_between_members_as_percent_of_their_mean_size": 14.4}, "r²SCAN against HSE06": {"on_each_member's_sign": {"agree": 3, "disagree": 0}, "on_each_pair's_order": {"agree": 3, "disagree": 0}, "mean_difference": -0.06, "mean_absolute_difference_as_percent_of_the_mean_size": 4.8, "mean_absolute_difference_in_changes_between_members_as_percent_of_their_mean_size": 7.5}}}, {"quantity": "the reverse barrier, in eV", "methods_and_checks": [{"for": ["H that leaves", "a proton that strips its H"], "about": "Plane-wave PAW DFT, with waves that fade out about a cutoff of 510 eV and end at 561, the one k-point (¼, ¼, ¼) and 0.01 eV of Gaussian smearing. A learned potential proposed each route, and r²SCAN and HSE06 each relaxed its ends and its elastic band, unless a member's note says otherwise. The other hybrids are single points on HSE06's path, and the other functionals on r²SCAN's. Each member has its own lowest route, so the partner atoms can differ, as well as what the series changes. A route has a start and an end. Each is this route's own local minimum, with the reactants or the products side by side, and their lowest form can lie well under it. Against 10 measured activation energies of H₂'s reaction with dangling bonds and of the H's loss, with zero-point terms, HSE06 was 0.35 eV off on average (16% of their size). That missed our marks, but beat predicting no change between like cases. The others' mean misses were: HISS 0.36 eV (17%), r²SCAN 0.39 eV (18%). At the Si and Ge of a channel, its barriers counted from H₂ in the gas were on average 0.33 eV too low (21%), and its energies to free an H atom 0.48 eV too high (18%). Some of the measured barriers count from H₂ dissolved in the oxide, which could move that first error by 0.1 eV (6%) either way. Those are all in Si, SiGe, SiC or SiO₂, and no other material's, passivant's or step's energy was checked."}, {"for": ["H₂"], "about": "Plane-wave PAW DFT, with waves that fade out about a cutoff of 510 eV and end at 561, the one k-point (¼, ¼, ¼) and 0.01 eV of Gaussian smearing. A learned potential proposed each route, and r²SCAN and HSE06 each relaxed its ends and its elastic band, unless a member's note says otherwise. The other hybrids are single points on HSE06's path, and the other functionals on r²SCAN's. Each member has its own lowest route, so the partner atoms can differ, as well as what the series changes. A route has a start and an end. Each is this route's own local minimum, with the reactants or the products side by side, and their lowest form can lie well under it. A site alone was relaxed once from the clean stack's structure, with no search for lower forms. Against 10 measured activation energies of H₂'s reaction with dangling bonds and of the H's loss, with zero-point terms, HSE06 was 0.35 eV off on average (16% of their size). That missed our marks, but beat predicting no change between like cases. The others' mean misses were: HISS 0.36 eV (17%), r²SCAN 0.39 eV (18%). At the Si and Ge of a channel, its barriers counted from H₂ in the gas were on average 0.33 eV too low (21%), and its energies to free an H atom 0.48 eV too high (18%). Some of the measured barriers count from H₂ dissolved in the oxide, which could move that first error by 0.1 eV (6%) either way. Those are all in Si, SiGe, SiC or SiO₂, and no other material's, passivant's or step's energy was checked."}], "members": [{"member": "H that leaves", "note": "The step is H in the O vacancy → the vacancy + H on a nearby anion, in a cell of charge +1. In r²SCAN another route's end, with the products placed otherwise, lies 0.82 eV under this one's, so the barrier from there is that much higher.", "HSE06": 0.71, "HISS": 0.83, "r²SCAN": 0.59}, {"member": "H₂", "note": "The step is the O vacancy + H₂ → 2 H on its cations. In r²SCAN the path passes a well of at least 0.21 eV, so it is more than one step, and only one of its tops was climbed.", "HSE06": 1.27, "HISS": 1.41, "r²SCAN": 1.21, "r²SCAN+rVV10": 1.18, "RPBE": 1.09}, {"member": "a proton that strips its H", "note": "The step is H in the O vacancy + H on a nearby anion → the vacancy + H₂, in a cell of charge +2. In HSE06 and r²SCAN an atom over 5 Å away moves by over 0.4 Å between the ends, so the energies may include a change in the stack itself. In r²SCAN another route's start, with the reactants placed otherwise, lies 0.86 eV under this one's, so the barrier from there is that much higher. The two paths differ in whether O248–Hf261 and Hf201–O229 change, so some of the functionals' spread may come from that.", "HSE06": 0.3, "HISS": 0.43, "r²SCAN": 0.28}], "agreement": {"margin": 0.05, "all methods": {"on_each_member's_sign": {"agree": 3, "disagree": 0}, "on_each_pair's_order": {"agree": 3, "disagree": 0}}, "HISS against HSE06": {"on_each_member's_sign": {"agree": 3, "disagree": 0}, "on_each_pair's_order": {"agree": 3, "disagree": 0}, "mean_difference": 0.13, "mean_absolute_difference_as_percent_of_the_mean_size": 17.1, "mean_absolute_difference_in_changes_between_members_as_percent_of_their_mean_size": 2.1}, "r²SCAN against HSE06": {"on_each_member's_sign": {"agree": 3, "disagree": 0}, "on_each_pair's_order": {"agree": 3, "disagree": 0}, "mean_difference": -0.0667, "mean_absolute_difference_as_percent_of_the_mean_size": 8.8, "mean_absolute_difference_in_changes_between_members_as_percent_of_their_mean_size": 10.3}}}, {"quantity": "the reaction energy, in eV", "methods_and_checks": [{"for": ["H that leaves", "a proton that strips its H"], "about": "Plane-wave PAW DFT, with waves that fade out about a cutoff of 510 eV and end at 561, the one k-point (¼, ¼, ¼) and 0.01 eV of Gaussian smearing. A learned potential proposed each route, and r²SCAN and HSE06 each relaxed its ends and its elastic band, unless a member's note says otherwise. The other hybrids are single points on HSE06's path, and the other functionals on r²SCAN's. Each member has its own lowest route, so the partner atoms can differ, as well as what the series changes. A route has a start and an end. Each is this route's own local minimum, with the reactants or the products side by side, and their lowest form can lie well under it. Against 10 measured activation energies of H₂'s reaction with dangling bonds and of the H's loss, with zero-point terms, HSE06 was 0.35 eV off on average (16% of their size). That missed our marks, but beat predicting no change between like cases. The others' mean misses were: HISS 0.36 eV (17%), r²SCAN 0.39 eV (18%). At the Si and Ge of a channel, its barriers counted from H₂ in the gas were on average 0.33 eV too low (21%), and its energies to free an H atom 0.48 eV too high (18%). Some of the measured barriers count from H₂ dissolved in the oxide, which could move that first error by 0.1 eV (6%) either way. Those are all in Si, SiGe, SiC or SiO₂, and no other material's, passivant's or step's energy was checked."}, {"for": ["H₂"], "about": "Plane-wave PAW DFT, with waves that fade out about a cutoff of 510 eV and end at 561, the one k-point (¼, ¼, ¼) and 0.01 eV of Gaussian smearing. A learned potential proposed each route, and r²SCAN and HSE06 each relaxed its ends and its elastic band, unless a member's note says otherwise. The other hybrids are single points on HSE06's path, and the other functionals on r²SCAN's. Each member has its own lowest route, so the partner atoms can differ, as well as what the series changes. A route has a start and an end. Each is this route's own local minimum, with the reactants or the products side by side, and their lowest form can lie well under it. A site alone was relaxed once from the clean stack's structure, with no search for lower forms. Against 10 measured activation energies of H₂'s reaction with dangling bonds and of the H's loss, with zero-point terms, HSE06 was 0.35 eV off on average (16% of their size). That missed our marks, but beat predicting no change between like cases. The others' mean misses were: HISS 0.36 eV (17%), r²SCAN 0.39 eV (18%). At the Si and Ge of a channel, its barriers counted from H₂ in the gas were on average 0.33 eV too low (21%), and its energies to free an H atom 0.48 eV too high (18%). Some of the measured barriers count from H₂ dissolved in the oxide, which could move that first error by 0.1 eV (6%) either way. Those are all in Si, SiGe, SiC or SiO₂, and no other material's, passivant's or step's energy was checked."}], "members": [{"member": "H that leaves", "note": "The step is H in the O vacancy → the vacancy + H on a nearby anion, in a cell of charge +1. In r²SCAN another route's end, with the products placed otherwise, lies 0.82 eV under this one's, so the barrier from there is that much higher.", "HSE06": 1.27, "HISS": 1.42, "r²SCAN": 1.38}, {"member": "H₂", "note": "The step is the O vacancy + H₂ → 2 H on its cations. In r²SCAN the path passes a well of at least 0.21 eV, so it is more than one step, and only one of its tops was climbed.", "HSE06": -0.88, "HISS": -0.99, "r²SCAN": -0.87, "r²SCAN+rVV10": -0.85, "RPBE": -0.69}, {"member": "a proton that strips its H", "note": "The step is H in the O vacancy + H on a nearby anion → the vacancy + H₂, in a cell of charge +2. In HSE06 and r²SCAN an atom over 5 Å away moves by over 0.4 Å between the ends, so the energies may include a change in the stack itself. In r²SCAN another route's start, with the reactants placed otherwise, lies 0.86 eV under this one's, so the barrier from there is that much higher. The two paths differ in whether O248–Hf261 and Hf201–O229 change, so some of the functionals' spread may come from that."}]}]}